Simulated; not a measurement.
{"formula": "TaAs2", "space_group": "C2/m", "property": "a calculation that gave no result", "of": {"calculation": "a search for hops corrected by DFT", "settings": {"ion": "As", "by": "interstitial", "directions": 1}}, "method": {"name": "a search for hops corrected by DFT, for the crystal as relaxed in r²SCAN", "program": "UPET 0.3.1, and the DFT code"}, "structure": {"cell": {"a": 9.365, "b": 3.417, "c": 7.799, "beta": 119.76}, "sites": [["Ta", "4i", 0.1574, 0, 0.1962], ["As", "4i", 0.1399, 0, 0.5279], ["As", "4i", 0.4055, 0, 0.1058]], "relaxed_in": "r²SCAN", "starting_structure": "a calculated one from the Materials Project"}, "ground_state": {"method": "r²SCAN", "program": "dft", "energy_above_hull_meV_per_atom": 0, "magnetic_order": "none"}, "notes_on_the_results": {"notes": ["No barrier is given for interstitial As, since DFT didn't settle the saddle in 10 steps from the learned potential's structure. The search ran in the learned potential PET-MAD, in a supercell of 48 atoms that repeats every 9.4 Å, with the crystal's lattice held. The interstitial is neutral, since the crystal is a metal. As the potential relaxes it in this supercell, without DFT, the interstitial can rest in several forms. Form A is at (0.04, 0.50, 0.58), with 5 As at 2.39 to 2.45 Å and 1 Ta at 2.60 Å. Form B, which is 0.09 eV higher, is at (0.00, 0.50, 0.34), with 3 As at 2.28 to 2.44 Å and 3 Ta at 2.78 Å. Form C, which is 0.09 eV higher, is a pair of As atoms 2.27 Å apart that share one As2 site. Form D, which is 0.34 eV higher, is a pair of As atoms 2.37 Å apart that share one As1 site. In r²SCAN, form C is the lowest, and form B is as low, form D is 0.24 eV higher and form A is 0.31 eV higher. Energies are counted from the interstitial's lowest form, and the potential's values, in the same supercell, are in brackets. Those values, all of the potential's other figures below and the lengths of the hops come from structures that the potential relaxed and DFT didn't. The potential's figures are counted from its own lowest form, which it puts 0.09 eV below the one that is lowest in r²SCAN. The interstitial's hop calculated in r²SCAN is one from form B to form D, in which 2 atoms move together, by 1.21 and 1.16 Å, with its saddle at 0.56 eV (0.36). DFT's steps broke off before they had settled the saddle at 0.56 eV, so that energy is only the last step's, and is no result. The potential's own energies, on structures that it relaxed and DFT didn't, give 0.36 eV in this supercell. Taken as they stand, DFT's give a path along b at 0.56 eV. That figure comes from a run that broke down, so it is no result. In the supercell the potential has 0.36 eV for the saddle that limits its own easiest path, and on the same structures, with no atom moved, a second potential, PET-OMat, has 0.04 eV."]}, "run_times": {"this_calculation": ["The learned potential PET-MAD, relaxations and nudged elastic bands for an interstitial's hops, then single points of the smaller cell in PET-OMat (49 atoms, at least 30 paths, minima and saddles relaxed again with 289 atoms): 16 min on 16 vCPUs (Intel Xeon).", "The learned potential PET-MAD, finite-difference Hessian to precondition DFT's steps, 5 runs (49 atoms): 54 to 65 s each on 4 vCPUs (AMD EPYC), summing to 5.0 min.", "r²SCAN single point, 23 runs (49 atoms, 75 k-points): 65 s to 2.2 min each on 16 vCPUs (AMD EPYC), summing to 39 min.", "Together these used 15 vCPU-hours."]}}